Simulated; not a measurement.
{"formula": "Na2AgSbI6", "space_group": "R3", "property": "relaxed structure and formation energy", "method": {"name": "r²SCAN+rVV10", "program": "our DFT code"}, "notes": ["A learned potential took the relaxation's first steps, and DFT finished it. No distortion of lower symmetry was looked for, except any that an order of spins or orbitals brings, so the crystal may be unstable against one.", "The values with spin–orbit coupling rest on a further run, with no atom moved. All the others leave it out. In our tests on six compounds, our DFT code and VASP differed by 0.01 eV per atom on average in the coupling's effect on the formation energy.", "The hull is built from a list of measured and predicted phases of these elements, in the same method. Most of those were relaxed by a learned potential and then loosely by DFT, which in a few left the potential's cell as it was.", "In our tests the cohesive energies of 22 transition metals missed by 0.4 eV per atom on average, and a compound carries its elements' errors in proportion.", "A label such as Na1 counts that element's sites, in the structure's order.", "The formation energy is relative to bcc Na, fcc Ag, rhombohedral Sb and solid I₂.", "Our list of phases has no other structure of this formula, so none was compared.", "r²SCAN+rVV10 puts Cu's and Ag's filled d levels too high, so such a compound's gap is typically 1 to 2 eV too narrow, and can close.", "With spin–orbit coupling a gap in r²SCAN+rVV10 is usually too narrow, so it needn't be nearer the real one than the gap without."], "values": {"formation_energy_eV_per_atom": -0.758, "energy_above_hull_meV_per_atom": 32, "cohesive_energy_eV_per_atom": 2.45, "band_gap_eV": 1.75, "gap_is_direct": false, "least_direct_gap_eV": 2.23, "density_g_per_cm3": 4.76, "volume_Å3_per_atom": 36.2, "magnetic_order": "none", "formation_energy_with_spin_orbit_eV_per_atom": -0.742, "band_gap_with_spin_orbit_eV": 1.64, "least_direct_gap_with_spin_orbit_eV": 2.05, "dimensions_of_bonding": 3, "is_polar": true, "nearest_neighbours_Å": {"Ag–I": 2.98, "Sb–I": 3.02, "Na–I": 3.12}, "neighbours": {"Na1": "6 I (3 at 3.13 and 3 at 3.19 Å) [NaI₆ octahedron, angles 83 to 100°]", "Na2": "6 I (3 at 3.12 and 3 at 3.24 Å) [NaI₆ octahedron, angles 82 to 104°]", "Ag": "6 I (3 at 2.98 and 3 at 3.08 Å) [AgI₆ octahedron, angles 86 to 96°]", "Sb": "6 I (3 at 3.02 and 3 at 3.06 Å) [SbI₆ octahedron]", "I1": "1 Ag at 2.98 Å, 1 Sb at 3.06 Å and 2 Na at 3.13 and 3.24 Å", "I2": "1 Sb at 3.02 Å, 1 Ag at 3.08 Å and 2 Na at 3.12 and 3.19 Å"}, "shortest_distances_of_other_pairs_Å": {"Na–Ag": 3.95, "Na–Sb": 3.95}, "lowest_mixture_of_other_formulas": [{"formula": "NaI", "space_group": "Fm-3m", "share_of_atoms": 0.4, "formation_energy_eV_per_atom": -1.472, "structure_is_from": "the Materials Project"}, {"formula": "SbI3", "space_group": "R-3", "share_of_atoms": 0.4, "formation_energy_eV_per_atom": -0.367, "structure_is_from": "the Materials Project"}, {"formula": "AgI", "space_group": "P6_3mc", "share_of_atoms": 0.2, "formation_energy_eV_per_atom": -0.269, "structure_is_from": "the Materials Project"}], "energy_above_that_mixture_meV_per_atom": 32}, "structure": {"cell": {"a": 7.746, "c": 20.9}, "sites": [["Na", "3a", 0, 0, 0], ["Na", "3a", 0, 0, 0.4948], ["Ag", "3a", 0, 0, 0.1892], ["Sb", "3a", 0, 0, 0.6841], ["I", "9b", 0.0281, 0.6863, 0.263], ["I", "9b", 0.0355, 0.3389, 0.7655]], "relaxed_in": "r²SCAN+rVV10", "before_relaxation": {"source": "a calculated one from the Alexandria database", "space_group": "R3", "cell": {"a": 7.934, "c": 21.129}, "sites": [["Na", "3a", 0, 0, 0], ["Na", "3a", 0, 0, 0.4935], ["Ag", "3a", 0, 0, 0.1953], ["Sb", "3a", 0, 0, 0.6874], ["I", "9b", 0.0368, 0.6907, 0.2654], ["I", "9b", 0.0444, 0.3398, 0.7678]]}}, "notes_on_the_results": {"notes": ["Through its 6 I, Na1 shares a face with 1 Ag, edges with 3 Sb, and corners with 6 Na (Na–I–Na 125 to 128°) and 3 Ag. Through its 6 I, Na2 shares a face with 1 Sb, edges with 3 Ag, and corners with 6 Na (Na–I–Na 125 to 128°) and 3 Sb. Through its 6 I, Ag shares a face with 1 Na, edges with 3 Na, and corners with 3 Na and 6 Sb. Through its 6 I, Sb shares a face with 1 Na, edges with 3 Na, and corners with 3 Na and 6 Ag.", "No moments survive from a start with parallel spins.", "The band gap is indirect, from the zone-boundary point k = (0, 0.5, 1) to the zone-boundary point k = (0.5, 0, 0.5). The least direct gap lies at the zone-boundary point k = (0, 0.5, 1). Here k is in the reciprocal axes of the conventional cell."], "on_the_method": {"known_error": "On compounds with a large volume per atom in our tests, it missed measured formation enthalpies by 0.06 eV per atom and volumes by 1.7% on average. Its competing phases and elements may have used any of our builds. Put on one zero, their energies agreed within 0.13 meV per atom in nine of ten, but about one magnetic run in fifty ended in another state."}}, "run_times": {"relaxation_and_ground_state": ["The learned potential PET-MAD, first guess at the structure, which DFT may not use (10 atoms): 11 s on 4 vCPUs (Intel Xeon).", "Our DFT code, r²SCAN+rVV10 single point, 2 runs (10 atoms): 5 s (16 k-points) and 7 s (3×3×3 k-mesh, spin-polarised) on 4 vCPUs (AMD EPYC).", "Our DFT code, r²SCAN+rVV10 relaxation (10 atoms, 3×3×3 k-mesh, 7 steps): 14 s on 4 vCPUs (AMD EPYC).", "Our DFT code, r²SCAN+rVV10 relaxation (10 atoms, 5×5×5 k-mesh, 2 steps): 5 s on 16 vCPUs (AMD EPYC).", "Our DFT code, r²SCAN+rVV10 single point with band energies, 2 runs (10 atoms, 3×3×3 k-mesh): 7 s (bands at 63 k-points) and 8 s (bands at 54 k-points) on 16 vCPUs (AMD EPYC).", "Our DFT code, r²SCAN+rVV10+SOC single point with band energies, 2 runs (10 atoms, 16 k-points): 7 s (bands at 9 k-points) and 8 s (with a search for the band edges over many further k-points) on 16 vCPUs (AMD EPYC).", "Together these used 12 vCPU-minutes."]}}